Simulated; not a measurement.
{"formula": "Ta3Ir", "space_group": "Pm-3n", "property": "relaxed structure and formation energy", "method": {"name": "r²SCAN", "program": "our DFT code", "known_error": "On alloys and other crystals with few anions or none in our tests, it missed measured formation enthalpies by 0.05 eV per atom and volumes by 1.5% on average. Its competing phases and elements may have used one too. Put on one zero, their energies agreed within 0.13 meV per atom in nine of ten, but about one magnetic run in fifty ended in another state."}, "notes": ["A learned potential took the relaxation's first steps, and DFT finished it. No distortion of lower symmetry was looked for, except any that an order of spins or orbitals brings, so the crystal may be unstable against one.", "The values with spin–orbit coupling rest on a further run, with no atom moved. All the others leave it out. In our tests on six compounds, our DFT code and VASP differed by 0.01 eV per atom on average in the coupling's effect on the formation energy.", "The hull is built from a list of measured and predicted phases of these elements, in the same method. Most of those were relaxed by a learned potential and then loosely by DFT, which in a few left the potential's cell as it was.", "In our tests the cohesive energies of 22 transition metals missed by 0.4 eV per atom on average, and a compound carries its elements' errors in proportion.", "The states at the Fermi level are averaged over about 0.1 eV.", "The formation energy is relative to bcc Ta and fcc Ir."], "structure": {"cell": {"a": 5.14}, "sites": [["Ta", "6c", 0.25, 0, 0.5], ["Ir", "2a", 0, 0, 0]], "relaxed_in": "r²SCAN", "before_relaxation": {"source": "a calculated one from the Alexandria database", "space_group": "Pm-3n", "cell": {"a": 5.167}, "sites": [["Ta", "6c", 0.25, 0, 0.5], ["Ir", "2a", 0, 0, 0]]}}, "values": {"formation_energy_eV_per_atom": -0.542, "energy_above_hull_meV_per_atom": 0, "cohesive_energy_eV_per_atom": 8.29, "band_gap_eV": 0.0, "states_at_fermi_level_per_eV_per_atom": 0.3, "unenhanced_sommerfeld_coefficient_mJ_per_K2_per_mol_of_atoms": 0.7, "density_g_per_cm3": 17.98, "volume_Å3_per_atom": 16.97, "magnetic_order": "none", "formation_energy_with_spin_orbit_eV_per_atom": -0.567, "band_gap_with_spin_orbit_eV": 0.0, "states_at_fermi_level_with_spin_orbit_per_eV_per_atom": 0.29, "dimensions_of_bonding": 3, "is_polar": false, "nearest_neighbours_Å": {"Ta–Ta": 2.57, "Ta–Ir": 2.87}, "neighbours": {"Ta": "10 Ta (2 at 2.57 and 8 at 3.15 Å) and 4 Ir at 2.87 Å", "Ir": "12 Ta at 2.87 Å [icosahedron]"}, "lowest_mixture_of_other_formulas": [{"formula": "Ta5Ir", "space_group": "C2/m", "share_of_atoms": 0.75, "formation_energy_eV_per_atom": -0.325, "structure_is_from": "Alexandria"}, {"formula": "TaIr", "space_group": "Cmcm", "share_of_atoms": 0.25, "formation_energy_eV_per_atom": -0.652, "structure_is_by_analogy": true}], "energy_above_that_mixture_meV_per_atom": -135}, "measured": ["Measured: band gap 0 eV (A15, a metal, no gap)."], "notes_on_the_results": {"notes": ["The TaIr in the mixture lies 11 meV per atom below a measured form, which is in space group Pmma (COD 1523600).", "Learned potentials relaxed some other structures of this formula and put them higher, and DFT didn't calculate them. The nearest is in space group Fm-3m, and is estimated to lie about 170 meV per atom higher.", "The relaxed crystal is itself among the listed phases, one built by analogy with a form of Nb₃Ir.", "No lower state came from starting with parallel spins.", "Its electrons could fill whole bands, but these overlap the next by at least 1.95 eV."]}, "run_times": {"relaxation_and_ground_state": ["The learned potential PET-MAD, first guess at the structure, which DFT may not use (8 atoms): 17 s on 4 vCPUs (AMD EPYC).", "Our DFT code, r²SCAN single point, 5 runs (8 atoms): from 4 s to 13 s (both of those: 256 k-points, spin-polarised, light settings) on 4 vCPUs, summing to 39 s.", "Our DFT code, r²SCAN relaxation (8 atoms, 250 k-points, 4 steps): 8 s on 4 vCPUs (AMD EPYC).", "Our DFT code, r²SCAN single point with band energies (8 atoms, 500 k-points, bands at 78 k-points): 8 s on 4 vCPUs (AMD EPYC).", "Our DFT code, r²SCAN single point with density of states (8 atoms, 128 k-points, 1,024-point k-mesh for the density of states): 8 s on 4 vCPUs (AMD EPYC).", "Our DFT code, r²SCAN+SOC single point with density of states (8 atoms, 128 k-points, 1,024-point k-mesh for the density of states): 8 s on 16 vCPUs (AMD EPYC).", "Together these used 7.5 vCPU-minutes."]}}